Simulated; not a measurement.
{"formula": "Cs2CuH5", "space_group": "I4mm", "property": "spin–orbit splittings at the band edges", "method": {"name": "r²SCAN with spin–orbit coupling", "program": "dft", "known_error": "In our tests on 11 semiconductors with no atom heavier than tellurium, r²SCAN's split-off energies were typically 5% under the measured ones (in Carrier and Wei, arXiv:cond-mat/0403409), while its gaps are usually too narrow, and its spin splittings have had only one test against measurement (Sakano et al., arXiv:1205.3005)."}, "notes": ["The bands, and so the gap, were made self-consistent with spin–orbit coupling, with no atom moved.", "Coordinates of k are in the reciprocal axes of the conventional cell.", "The remaining notes are on the crystal's structure and ground state.", "The gap in r²SCAN is typically 20 to 30% too narrow, by our tests."], "values": {"r²SCAN_gap_without_the_coupling_eV": 1.49, "r²SCAN_gap_with_the_coupling_eV": 1.48, "valence_top_at": "zone-boundary point k = (0.5, 0.5, 0.5)", "conduction_bottom_at": "zone-boundary point k = (0.5, 0.5, 0.5)", "valence_spin_splitting_meV": 1, "conduction_spin_splitting_meV": 0}, "structure": {"cell": {"a": 6.216, "c": 9.012}, "sites": [["Cs", "4b", 0, 0.5, 0], ["Cu", "2a", 0, 0, 0.2221], ["H", "2a", 0, 0, 0.0315], ["H", "8c", 0.1684, 0.1684, 0.2537]], "relaxed_in": "r²SCAN", "starting_structure": "a calculated one from the Alexandria database"}, "ground_state": {"method": "r²SCAN", "program": "dft", "energy_above_hull_meV_per_atom": 64, "magnetic_order": "none"}, "notes_on_the_results": {"notes": ["Without the coupling, neither edge is a threefold level that lies clear of the other bands, so no split-off energy is given.", "Spins at the valence edge: the band's two branches lie within 1 meV of each other. The edge is a valley away from the k-points at which time reversal makes them meet, so it has no linear coefficient. Of such points the band comes nearest to the edge at the zone-boundary point k = (0.5, 0.5, 0), 30 meV lower, near which its branches part by 2αk, with α of 0.09 eV Å along [1 −1 0] and next to nothing across it.", "Spins at the conduction edge: the band's two branches lie within 1 meV of each other. The edge is a valley away from the k-points at which time reversal makes them meet, so it has no linear coefficient."]}, "run_times": {"this_property": ["r²SCAN+SOC single point with band energies (8 atoms, 75 k-points, with a search for the band edges over many further k-points): 23 s on 16 vCPUs (Intel Xeon)."]}}